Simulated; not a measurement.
{"formula": "VMoO5", "space_group": "Cm", "property": "relaxed structure and formation energy", "method": {"name": "r²SCAN+U+rVV10 (U = 1 eV on V and 2.7 eV on Mo)", "program": "dft", "known_error": "On oxides and halides with a U in our tests, it missed measured formation enthalpies by 0.03 eV per atom and volumes by 2% on average. Its competing phases and elements may have used one too. Put on one zero, their energies agreed within 0.13 meV per atom in nine of ten, but about one magnetic run in fifty ended in another state."}, "notes": ["The hull is built from a list of measured and predicted phases of these elements, in the same method. Most of those were relaxed by a learned potential and then loosely by DFT, which in a few left the potential's cell as it was.", "The energies of the metals with a U, and of O₂, F₂ and Cl₂, each have a shift that is fitted to measured formation enthalpies.", "A label such as O1 counts that element's sites, in the structure's order.", "The formation energy is relative to V's fitted energy, Mo's fitted energy and O₂'s fitted energy.", "r²SCAN+U+rVV10 can choose the wrong magnetic order, or give one to a crystal that really has none.", "A U can give moments to a compound with one d electron that really has none, as it does the metal SrVO₃, and VO₂, whose ions really pair."], "caution": "Some of these results are doubtful; see the notes after them.", "structure": {"cell": {"a": 11.805, "b": 3.73, "c": 4.093, "beta": 89.12}, "sites": [["V", "2a", 0, 0, 0], ["Mo", "2a", 0.2999, 0, 0.7916], ["O", "2a", -0.0022, 0, 0.3886], ["O", "2a", 0.1445, 0, 0.897], ["O", "2a", 0.2958, 0, 0.3782], ["O", "2a", 0.4657, 0, 0.9024], ["O", "2a", 0.8312, 0, 0.8999]], "relaxed_in": "r²SCAN+U+rVV10 (U = 1 eV on V and 2.7 eV on Mo)", "before_relaxation": {"source": "a calculated one from the Materials Project", "space_group": "Cm", "cell": {"a": 11.471, "b": 3.822, "c": 4.88, "beta": 90.7}, "sites": [["V", "2a", 0, 0, 0], ["Mo", "2a", 0.3037, 0, 0.7493], ["O", "2a", 0.0039, 0, 0.3301], ["O", "2a", 0.1451, 0, 0.8849], ["O", "2a", 0.2994, 0, 0.4006], ["O", "2a", 0.4676, 0, 0.9136], ["O", "2a", 0.8343, 0, 0.8566]]}}, "values": {"formation_energy_eV_per_atom": -2.105, "energy_above_hull_meV_per_atom": 42, "band_gap_eV": 1.17, "gap_is_direct": false, "least_direct_gap_eV": 1.21, "density_g_per_cm3": 4.18, "volume_Å3_per_atom": 12.87, "magnetic_order": "ferromagnetic", "kind_of_order_is_decided_in_this_method": false, "net_moment_μB_per_formula_unit": 1.0, "dimensions_of_bonding": 3, "is_polar": true, "nearest_neighbours_Å": {"V–O": 1.59, "Mo–O": 1.69}, "neighbours": {"V": "5 O at 1.59 to 2.04 Å [distorted VO₅ square pyramid; 1 more O at 2.50 Å]", "Mo": "6 O (5 at 1.69 to 2.02 and 1 at 2.40 Å) [MoO₆ octahedron, uneven bonds, angles 76 to 106°]", "O1": "1 V at 1.59 Å", "O2": "1 V at 1.75 Å and 1 Mo at 1.88 Å (V–O–Mo 179°)", "O3": "2 Mo at 1.69 and 2.40 Å (177° apart)", "O4": "2 V at 1.95 Å and 1 Mo at 2.02 Å", "O5": "2 Mo at 1.95 Å and 1 V at 2.04 Å"}, "shortest_distances_of_other_pairs_Å": {"V–Mo": 3.14, "V–V": 3.73, "Mo–Mo": 3.73}, "lowest_mixture_of_other_formulas": [{"formula": "MoO3", "space_group": "P2_1/c", "share_of_atoms": 0.571, "formation_energy_eV_per_atom": -1.884}, {"formula": "VO2", "space_group": "P2_1/c", "share_of_atoms": 0.429, "formation_energy_eV_per_atom": -2.473, "structure_is_from": "our own calculations"}], "energy_above_that_mixture_meV_per_atom": 31}, "measured": ["Measured on VMoO5 (P4/n): band gap 1.6 eV (photoacoustic spectroscopy).", "Measured on VOMoO4 (P4/n): optical gap 0.9 eV (direct allowed extrapolation, lower of two edges, photoacoustic spectroscopy).", "Measured on VOMoO4 (P4/n): optical gap 0.9 eV (direct allowed plot, lower of two edges, photoacoustic spectroscopy).", "Measured on VMoO5 (P4/n): volume 13.30 Å³/atom (diffraction)."], "notes_on_the_results": {"notes": ["DFT reaches this structure both by itself and after a learned potential has taken the relaxation's first steps. No distortion of lower symmetry was looked for, except any that an order of spins or orbitals brings, so the crystal may be unstable against one.", "Through its 5 O, V shares edges with 2 Mo, and corners with 2 V (V–O–V 146°) and 1 Mo. Through its 6 O, Mo shares edges with 2 V, and corners with 1 V and 4 Mo (Mo–O–Mo 145 to 177°).", "The crystal's strongest bonds, judged by their lengths, formed layers before its relaxation, and now form a three-dimensional network. A bond that joins them, Mo–O, has shortened from 3.18 to 2.40 Å.", "The crystal lies 42 meV per atom above another structure of this formula, one from our own calculations in space group P4/n. That structure has a formation energy of −2.147 eV per atom and 12.5 Å³ per atom, and is listed with 14 atoms in its primitive cell. On its own mesh of k-points, that structure's gap is 1.5 eV in r²SCAN+U+rVV10 (a full calculation may find another magnetic order, and a gap that differs by about 1 eV).", "The MoO₃ in the mixture lies 26 meV per atom below a measured form, which is in space group Pnma (COD 9014987).", "Another structure of this formula, one from the Materials Project in space group P4/n, lies 21 meV per atom below the crystal.", "The magnetic order is undecided, since the lowest states are too close to rank with confidence.", "The gap depends on the order: in r²SCAN+U+rVV10 and on the same k-points, another state, with opposed spins and no net moment, has a gap that is 0.09 eV wider.", "Occupations of the d shells' natural orbitals, out of 1 for each spin, with U = 2.7 eV on Mo and 1 eV on V: V, majority 0.51, 0.38, 0.33, 0.32, 0.29 and minority 0.36, 0.30, 0.28 × 2, 0.15; Mo, majority 0.82, 0.41, 0.39, 0.38, 0.35 and minority 0.38, 0.35, 0.34, 0.32, 0.20.", "The electrons with a U may settle in several states, and this is the lowest that a search found in this cell.", "The band gap is indirect, from a point near k = (0, 0.47, 0.5) to a point near k = (0, 0.45, 0). Both edges of the gap belong to the majority spin. The least direct gap within one spin lies at a point near k = (0.01, 0.44, −0.01). Here k is in the reciprocal axes of the conventional cell.", "The gap in r²SCAN+U+rVV10 may be too narrow, but a U on Mo or W can also open a gap in a crystal that is really a metal."]}, "run_times": {"relaxation_and_ground_state": ["The learned potential PET-OMat, first guess at the structure, which DFT may not use (7 atoms): 15 s on 4 vCPUs (Intel Xeon).", "r²SCAN+U+rVV10 single point, 19 runs: from 7 s (7 atoms, 100 k-points, light settings) to 21 s (7 atoms, 240 k-points, spin-polarised, light settings) on 4 vCPUs (AMD EPYC), summing to 4.7 min.", "r²SCAN+U+rVV10 single point, 14 runs (spin-polarised): from 9 s (7 atoms, 288 k-points, light settings) to 40 s (28 atoms, 144 k-points) on 16 vCPUs (AMD EPYC), summing to 4.0 min.", "r²SCAN+U+rVV10 search for the lowest filling of the orbitals, 3 runs (7 atoms, spin-polarised, light settings): from 10 s (36 k-points) to 30 s (30 k-points) on 4 vCPUs (AMD EPYC), summing to 65 s.", "r²SCAN+U+rVV10 relaxation, 4 runs (spin-polarised): from 18 s (7 atoms, 100 k-points, 7 steps) to 46 s (14 atoms, 48 k-points, 12 steps) on 16 vCPUs (AMD EPYC), summing to 1.7 min.", "r²SCAN+U+rVV10 relaxation, 2 runs (7 atoms, spin-polarised): 19 s (72 k-points, 3 steps) and 27 s (60 k-points, 9 steps) on 4 vCPUs (AMD EPYC).", "r²SCAN+U+rVV10 single point with band energies, 3 runs (7 atoms, 576 k-points, spin-polarised): from 13 s (bands at 15 k-points) to 18 s (bands at 164 k-points) on 16 vCPUs (AMD EPYC), summing to 46 s.", "Together these used 2.2 vCPU-hours."]}}